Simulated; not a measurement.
{"film": "amorphous InGaZnO₄ of low density (5.24 g/cm³)", "defect": "one H in an oxygen vacancy", "method": "Plane-wave PAW DFT in VASP 6.6.1, with the potentials In_d, Ga_d_GW, Zn, O and H, at 450 eV, in a periodic amorphous cell of about 72 metal atoms, made self-consistent at the one k-point (¼, ¼, ¼). Each run begins with a rough one in PBEsol, which in a charged cell gives a BRMIX warning, as it starts from neutral atoms. Every run is a single point at a structure that r²SCAN relaxed in our DFT code, in a cell that a learned potential had quenched. A defect's structure is a minimum from a search about one site. It needn't be the lowest there, nor its charge the stable one. The cell has one defect for about 100 O, and a uniform background cancels any charge. Its O are matched to the perfect film's by the least movement, which also names any vacant site, and a distance from the defect is from the nearest of that site and its H. r²SCAN and LAK are meta-GGAs, and HSE06 is a screened hybrid. A quadrupole coupling, as NMR sees it, is C_Q = eQV_zz/h, where V_zz is the largest principal value in size of the electric field gradient at the nucleus, with the atoms at rest and no spin. η is that tensor's asymmetry, from 0 to 1, and near 1 the sign of C_Q means little. Q is 2.85783 for ²H, −25.58 for ¹⁷O, 772 for ¹¹⁵In, 107 for ⁷¹Ga and 122 for ⁶⁷Zn, in mb (Pyykkö, Mol. Phys. 116, 1328, 2018), the last good to 8%. The cores are frozen, so their polarisation is left out. The atoms described are any H, any hydroxyl's O, the nearest metal to any H on metal and, where electrons are trapped, the nearby metal or pair of metals whose spheres gain most s electrons in r²SCAN. Beside an H, those must also match the metals that hold the electrons in our DFT code. If that leaves no O or no metal, the most changed one is added, which is that within 4 Å whose 1s level the defect moves most, up or down. In, Ga and Zn count as bonded to O within 2.65, 2.35 and 2.5 Å, and to H within 2.45, 2.2 and 2.25, and H to O within 1.3.", "film's_making": "The film is modelled by 8 cubic, periodic and stoichiometric cells of 168 atoms, with no surface and no hydrogen of their own. A learned potential cooled each from a melt, at 10 K/ps from 1,900 to 700 K, in a swollen box that it then released, which left it less dense, with wider voids. r²SCAN relaxed the cells to zero pressure, though a cube keeps a shear stress of about 1 GPa, and aged them: it put a vacancy (neutral, and +2) or a proton at each O, or a hydride beside each metal atom, relaxed, undid that and relaxed again, and kept any form that was over 0.04 eV lower with no O–O or metal–metal bond. A wider search can still find lower ones. A sputtered or ALD film isn't made so, and its structure may differ.", "known_errors": "Against PySCF's r²SCAN with all electrons in 11 small molecules, the gradients at In, Ga and Zn were on average 10 to 12% too small with the usual potentials, and 2 to 4% with semicore ones, which free the next s and p shells. With either they were about 4% too small at O, and 3% too large at H. In four cells of amorphous InGaZnO₄, semicore potentials raised In's by 10%, Ga's by 9% and Zn's by 4%. No value here is corrected for that. In five defects' cells with the usual potentials, a cutoff of 600 eV or four k-points moved an element's in r²SCAN by under 1% on average. No larger cell was tried, and no second code has repeated a film.", "lab_check": "Against seven measured couplings of Zn, Ga and O in crystalline oxides and hydroxides, r²SCAN's median miss was 20%, which misses our bar of 15%, LAK's 20% and HSE06's 18%. r²SCAN's were 20 to 26% too small at three Ga, 43% at the one Zn, and up to 17% too large at three O. With semicore potentials, which we tried afterwards, its median miss was 18%. We found none at In or H, or in a film.", "series": "Quadrupole couplings: single H atoms in oxygen vacancies in amorphous InGaZnO₄ of low density (5.24 g/cm³)", "cell": {"name": "cell 7, site 142", "atoms_with_no_defect": "In24 Ga24 Zn24 O96", "side_Å": 13.43, "film's_density_g/cm³": 5.24}, "charge": "−1", "hydrogen_is": "H on metal", "metals_about_the_vacant_site_in_the_perfect_film": "Ga2Zn2", "atoms_within_4_Å_of_the_defect_or_described_below,_by_their_numbers_in_this_cell,_xyz_in_Å": "the vacant site: -0.33 0.12 0.08; H 167: 0.00 0.00 0.00; Ga 37: 0.89 0.96 -0.87; Zn 59: -1.14 2.35 0.75; O 166: 0.14 2.66 -0.56; Ga 41: 0.40 -1.45 2.35; O 91: 2.68 0.66 -0.48; O 129: 0.23 0.24 2.95; O 163: 0.91 0.61 -2.72; O 106: -2.83 1.66 0.24; O 78: 1.82 -2.03 1.39; O 86: -1.10 -2.34 1.89; Zn 64: 2.97 -1.28 -0.01; In 4: -1.13 -3.03 -0.26; O 136: -2.32 0.78 -2.59; Zn 58: -2.82 -0.97 -2.06; O 138: -2.99 -2.03 -0.53; O 156: 2.38 -1.87 -1.83; Ga 44: -3.18 1.98 -1.53; O 92: -2.75 -0.10 3.00; Ga 32: 1.82 -0.87 -3.23; O 141: -1.82 2.80 2.50", "about_this_form": ["A wider search in r²SCAN has since found a lower form at this site and charge.", "In r²SCAN this form's highest filled level lies over the conduction edge or within 0.3 eV of it, so in a larger cell the band may take its electrons.", "Its H is bonded as at charge +1, and metals nearby trap the two further electrons. Except in Ga-rich films with no In, such forms nearly always lie over their site's form at +1 in HSE06, even with the Fermi level at the conduction edge.", "The film doesn't go back once this defect is undone, so its changes include a lasting rearrangement."], "nuclei": [{"nucleus": "²H of atom 167", "is": "an H on metal", "neighbours_(and_how_many_O_each_metal_has)": "Ga at 1.57 Å (3 O); nearest O at 2.72 and 2.80 Å", "C_Q_MHz": {"r²SCAN": 0.073, "LAK": 0.077, "HSE06": 0.074}, "η": {"r²SCAN": 0.02, "LAK": 0.03, "HSE06": 0.02}}, {"nucleus": "¹⁷O of atom 106", "is": "the most changed O within 4 Å", "neighbours_(and_how_many_O_each_metal_has)": "Ga at 1.83 Å (4 O), Zn at 1.90 Å (3 O), In at 2.07 Å (6 O)", "from_the_defect_Å": 2.95, "in_the_perfect_film": "Ga at 1.88 Å (4 O), Zn at 1.95 Å (4 O), In at 2.13 Å (6 O), Zn at 2.16 Å (4 O)", "moved_from_there_Å": 0.17, "in_the_perfect_film_in_r²SCAN": {"C_Q_MHz": 2.39, "η": 0.7}, "C_Q_MHz": {"r²SCAN": 4.15, "LAK": 3.81, "HSE06": 4.33}, "η": {"r²SCAN": 0.47, "LAK": 0.47, "HSE06": 0.5}}, {"nucleus": "⁷¹Ga of atom 37", "is": "the nearest metal to an H on metal", "neighbours": "O at 1.86, 1.88 and 1.88 Å; H at 1.57 Å; nearest metal Zn at 2.94 Å", "from_the_defect_Å": 1.57, "in_the_perfect_film": "O at 1.83, 1.85, 1.85 and 1.90 Å; nearest metal Zn at 2.85 Å", "moved_from_there_Å": 0.18, "in_the_perfect_film_in_r²SCAN": {"C_Q_MHz": -16.1, "η": 0.86}, "C_Q_MHz": {"r²SCAN": -18.8, "LAK": -18.4, "HSE06": -19.1}, "η": {"r²SCAN": 0.91, "LAK": 0.91, "HSE06": 0.92}}, {"nucleus": "¹¹⁵In of atom 4", "is": "a metal with a share of the trapped electrons", "neighbours": "O at 2.10, 2.13 and 2.25 Å; nearest metal In at 3.03 Å", "from_the_defect_Å": 3.24, "in_the_perfect_film": "O at 2.06, 2.10, 2.11, 2.13 and 2.25 Å; nearest metal Ga at 2.86 Å", "moved_from_there_Å": 1.93, "s_electrons_gained_in_r²SCAN": 0.22, "in_the_perfect_film_in_r²SCAN": {"C_Q_MHz": 184, "η": 0.77}, "C_Q_MHz": {"r²SCAN": 267, "LAK": 269, "HSE06": 288}, "η": {"r²SCAN": 0.81, "LAK": 0.86, "HSE06": 0.84}}], "other_atoms_within_4_Å": {"columns": "the atom (and its neighbours), its distance from the defect in Å, C_Q in MHz in the perfect film in r²SCAN, the same here in r²SCAN, LAK and HSE06, and η here in r²SCAN", "rows": ["Zn 59 (3 O, was 4 O) 2.47 36.3 53.0 53.4 53.5 0.44", "O 166 (InGaZn) 2.66 5.13 5.29 4.94 5.46 0.37", "Ga 41 (4 O) 2.80 -13.8 30.2 30.4 31.5 0.28", "O 91 (InGaZn) 2.80 -5.37 -5.20 -4.88 -5.46 0.88", "O 129 (In2Ga) 2.92 4.45 -3.73 -3.51 -3.85 0.93", "O 163 (Ga2Zn) 2.93 5.19 5.22 4.85 5.43 0.60", "O 78 (InGaZn) 3.06 4.84 4.92 4.63 5.12 0.35", "O 86 (InGa2) 3.15 4.81 5.20 4.82 5.39 0.38", "Zn 64 (5 O) 3.23 9.4 13.9 14.1 13.8 0.35", "O 136 (GaZn2) 3.40 3.59 -3.27 -3.05 -3.44 0.98", "Zn 58 (4 O) 3.47 27.9 -32.6 -32.6 -34.3 0.68", "O 138 (InGaZn) 3.47 5.17 4.59 4.28 4.74 0.65", "O 156 (InGaZn) 3.54 4.33 4.36 3.98 4.63 0.23", "Ga 44 (4 O) 3.77 -12.4 -12.0 -11.9 -12.5 0.46", "O 92 (InGa2) 3.80 4.77 5.34 4.98 5.50 0.28", "Ga 32 (4 O) 3.81 16.2 16.8 16.8 17.6 0.79", "O 141 (In2GaZn) 3.91 2.39 3.18 2.93 3.26 0.51"]}, "run_times": ["r²SCAN ground state, with core levels and field gradients, in VASP, 2 runs (168 atoms): 525 to 881 s each on 16 vCPUs (AMD EPYC).", "LAK ground state, with core levels and field gradients, in VASP (168 atoms): 1,040 s on 16 vCPUs (AMD EPYC).", "HSE06 ground state, with core levels and field gradients, in VASP (168 atoms): 2,427 s on 16 vCPUs (Intel Xeon)."]}